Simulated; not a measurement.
{"formula": "Ni2Rh2Ir", "space_group": "R-3m", "property": "Mössbauer parameters", "of": {"nucleus": "193Ir"}, "method": {"name": "r²SCAN", "program": "dft", "known_error": "These runs use the DFT code's usual PAW data, as the ground state did."}, "notes": ["The hyperfine field rests on the calculated magnetic order, leaves out its orbital and dipolar parts, which can be as large, and isn't given as a value. It has hardly been tested at this nucleus, and may be several times off.", "Spin–orbit coupling is left out, which can move the gradients at and beside Ir. In our tests it moved some heavy elements' by next to nothing, and Bi's in Bi₂Se₃ by over half.", "The gradients are those of the magnetic state, whose order, uneven filling of the orbitals or slight distortion can give a site a gradient or an asymmetry that the structure's symmetry forbids.", "The remaining notes are on the crystal's structure and ground state.", "r²SCAN can give a metal moments that are too large, or that the real one lacks, and can choose the wrong order."], "caution": "The crystal's structure or ground state is in some doubt; see the notes after the results.", "values": {"sites": {"Ir": {"isomer_shift_mm_per_s": 0.58, "quadrupole_splitting_mm_per_s": 1.22, "Vzz_1e21_V_per_m2": 7.94, "asymmetry": 0, "Vzz_axis": "along c", "contact_hyperfine_field_T": null}}}, "structure": {"cell": {"a": 2.652, "c": 31.576}, "sites": [["Ni", "6c", 0, 0, 0.197], ["Rh", "6c", 0, 0, 0.4038], ["Ir", "3a", 0, 0, 0]], "relaxed_in": "r²SCAN", "starting_structure": "a calculated one from the Alexandria database"}, "ground_state": {"method": "r²SCAN", "program": "dft", "energy_above_hull_meV_per_atom": 71, "magnetic_order": "antiferromagnetic", "kind_of_order_is_decided_in_this_method": false}, "notes_on_the_results": {"notes": ["The parameters are for atoms at rest. Velocities are for the γ ray of 73 keV. The splitting has the sign of eQVzz, for the ground level's tabulated quadrupole moment Q of +751 mb (Stone, IAEA, INDC(NDS)-0833, 2021).", "At Ir the calculation gives a contact hyperfine field of zero.", "By Löwdin's projections in the DFT code, Ir's d orbitals hold 7.85 electrons, and dxy + dx²−y² − (dxz + dyz)/2 − dz² is −0.05, with z along the axis of Vzz. These counts move charge from anions to cations, so they compare only between sites with like neighbours, and to about 0.03 electron. A positive imbalance makes Vzz more positive, but uneven p orbitals, which aren't counted, often outweigh it.", "The isomer shift is against Ir metal, from the density at the nucleus by a straight line that is fitted to the measured shifts of 7 sites. So few sites make the known error itself unsure, and five of them are complex ions, which we calculated in salts of our own choice.", "The remaining notes are on the crystal's structure and ground state.", "The magnetic order is undecided, since the lowest states are too close to rank with confidence."]}, "run_times": {"this_property": ["r²SCAN single point with electric field gradients (10 atoms, 3,267 k-points, spin-polarised): 3.8 min on 16 vCPUs (Intel Xeon).", "r²SCAN single point with electric field gradients on a coarser k-mesh as a check (10 atoms, 1,600 k-points, spin-polarised): 49 s on 16 vCPUs (Intel Xeon).", "r²SCAN single point (10 atoms, 800 k-points, spin-polarised): 76 s on 16 vCPUs (Intel Xeon).", "Together these used 94 vCPU-minutes."]}}